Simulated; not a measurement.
{"formula": "C16H16Cl2GaNO3", "space_group": "P-1", "property": "Bader charges", "method": {"name": "r²SCAN+rVV10, with Bader's analysis of the density", "program": "our DFT code", "known_error": "In our tests on over 100 crystals, our DFT code's and VASP's mean charges of an element differed by 0.01 e in the median, and by about 0.3 e at most, in perchlorates, where our DFT code's match a calculation with all the electrons."}, "notes": ["Sites are numbered by element in the order of the structure's list, and are given only where an element's atoms differ by 0.05 e or more.", "A Bader charge is not an oxidation state: in a salt it's usually smaller, and in an alloy it also counts how the atoms share the space.", "Our own script averages the atoms' charges, and gives any maximum of the density on a bond between two like atoms of a non-metal or metalloid to those atoms."], "caution": "The crystal's structure or ground state is in some doubt; see the notes after the results.", "structure": {"cell": {"a": 7.404, "b": 10.075, "c": 11.498, "alpha": 96.33, "beta": 94.31, "gamma": 110.88}, "sites": [["N", "2i", 0.209, 0.2537, 0.4028], ["H", "2i", 0.0497, 0.8524, 0.802], ["H", "2i", 0.0934, 0.7059, 0.9507], ["H", "2i", 0.1005, 0.5569, 0.0782], ["H", "2i", 0.0997, 0.0575, 0.297], ["H", "2i", 0.1292, 0.4037, 0.7204], ["H", "2i", 0.0987, 0.8423, 0.3317], ["H", "2i", 0.1851, 0.6846, 0.4588], ["H", "2i", 0.1357, 0.5314, 0.6257], ["H", "2i", 0.2575, 0.3771, 0.9247], ["H", "2i", 0.3409, 0.5594, 0.7284], ["H", "2i", 0.331, 0.6726, 0.2599], ["H", "2i", 0.3536, 0.7832, 0.6591], ["H", "2i", 0.3673, 0.2823, 0.8259], ["H", "2i", 0.3908, 0.0716, 0.21], ["H", "2i", 0.4096, 0.9539, 0.0878], ["H", "2i", 0.3859, 0.8884, 0.8519], ["Ga", "2i", 0.3321, 0.3801, 0.5553], ["C", "2i", -0.0105, 0.655, 0.8726], ["C", "2i", 0.035, 0.2618, 0.2114], ["C", "2i", 0.1184, 0.4918, 0.1438], ["C", "2i", 0.1665, 0.3259, 0.3128], ["C", "2i", 0.1694, 0.1152, 0.3842], ["C", "2i", 0.1701, 0.8837, 0.4211], ["C", "2i", 0.2146, 0.0306, 0.4638], ["C", "2i", 0.2175, 0.7965, 0.4912], ["C", "2i", 0.2219, 0.4779, 0.6682], ["C", "2i", 0.248, 0.558, 0.2452], ["C", "2i", 0.2701, 0.4758, 0.3311], ["C", "2i", 0.306, 0.0883, 0.5809], ["C", "2i", 0.309, 0.2892, 0.9093], ["C", "2i", 0.3143, 0.8532, 0.6058], ["C", "2i", 0.3593, -0.0041, 0.6499], ["C", "2i", 0.4871, 0.0248, 0.1686], ["O", "2i", 0.3425, 0.2197, 0.6286], ["O", "2i", 0.3855, 0.5321, 0.4337], ["O", "2i", 0.4563, 0.0616, 0.7581], ["Cl", "2i", 0.1082, 0.1256, 0.9078], ["Cl", "2i", 0.4951, 0.3148, 0.0261]], "relaxed_in": "r²SCAN+rVV10", "starting_structure": "a measured one from the Crystallography Open Database"}, "values": {"mean_charges_e": {"N": -1.39, "H": 0.06, "Ga": 1.75, "C": 0.18, "O": -1.23, "Cl": -0.26}, "charges_of_unlike_sites_e": {"H1": 0.06, "H2": 0.04, "H3": 0.04, "H4": 0.08, "H5": 0.01, "H6": 0.05, "H7": 0.07, "H8": 0.02, "H9": 0.12, "H10": 0.01, "H11": 0.1, "H12": 0.06, "H13": 0.18, "H14": 0.03, "H15": 0.05, "H16": 0.03, "C1": -0.02, "C2": -0.03, "C3": -0.04, "C4": 0.37, "C5": 0.61, "C6": -0.04, "C7": 0.01, "C8": -0.01, "C9": -0.44, "C10": -0.03, "C11": 0.59, "C12": 0.77, "C13": 0.21, "C14": -0.03, "C15": 0.51, "C16": 0.48, "O1": -1.25, "O2": -1.28, "O3": -1.15}, "mean_basin_volumes_Å3": {"N": 13.4, "H": 6.5, "Ga": 9.6, "C": 10.0, "O": 13.7, "Cl": 31.3}}, "ground_state": {"method": "r²SCAN+rVV10", "program": "our DFT code", "energy_above_hull_meV_per_atom": 261, "magnetic_order": "none"}, "notes_on_the_results": {"notes": ["The remaining notes are on the crystal's structure and ground state.", "Its volume ends 5% smaller than in the measured structure from which it began. The calculation leaves out thermal and zero-point expansion.", "In our tests on crystals of molecules, so narrow a gap in r²SCAN+rVV10 was typically 25 to 40% narrower than HSE06's, which may itself be too narrow."]}, "run_times": {"this_property": ["Our DFT code, r²SCAN+rVV10 single point with Bader charges (78 atoms, 60 k-points): 50 s on 16 vCPUs (AMD EPYC)."]}}